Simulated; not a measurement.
{"series": "Al(N(CH3)2)F2*, on the clean faces of conductors", "what_changes": "the face", "about": "These values are gathered from the members' own records, and the series may have further members that aren't given here. A pair of members is compared in the methods that have both. The methods disagree on it if two put it in opposite orders, each by more than any stated margin, and it's otherwise too close to tell if one is within that margin. Signs are counted likewise. A percentage is null where the mean size is within the margin. Agreement between methods doesn't show that they're right.", "quantities": [{"quantity": "the energy of Al(N(CH3)2)F2(g) → Al(N(CH3)2)F2*, in eV", "methods_and_checks": ["Plane-wave PAW DFT. rev-vdW-DF2 made the structures and vibrations, from starts that learned potentials proposed, and r²SCAN+rVV10, optB88-vdW and RPBE are single points on those structures. optB88-vdW is close kin to rev-vdW-DF2, so their agreement shows little, and RPBE has no dispersion, so it binds large fragments too weakly. A star marks what is adsorbed. Each fragment is alone in its cell on a clean face, where a film that grows is crowded and rough. Energies are electronic, with no zero-point energy unless they say so. Against 9 binding energies of H, O and small molecules on Ru, Rh and Ir, derived from measurements, the mean absolute error was 0.33 eV (29% of the mean size) in rev-vdW-DF2, 0.49 (43%) in r²SCAN+rVV10, 0.33 (29%) in optB88-vdW and 0.29 (25%) in RPBE. In rev-vdW-DF2, all of them were too strong. RPBE's error is mostly that of NH₃ and two alkanes, which it binds too weakly or not at all. In rev-vdW-DF2, 7 differences between them of over 0.2 eV (0.61 on average) were 25% off, and 100% had the right sign. So rev-vdW-DF2 missed our pass mark (0.2 eV and 25%, with differences under 50% off and 85% right in sign). Trends between faces are barely tested. No measured case had a halogen, a precursor or a large ligand, or was on Mo or a compound. In all 26 whole reactions that were checked against tabulated enthalpies (of metal halides, carbonyls and RuO₄), all four methods put the way from the gaseous precursor to the film too far uphill, by a mean 1.6 to 1.9 eV a molecule (47% to 57% of the mean size). Their spread doesn't show this error, and how it's shared among the steps is unknown."], "members": [{"member": "Al₃Ta(110)", "rev-vdW-DF2": -2.75, "r²SCAN+rVV10": -3.03, "optB88-vdW": -2.77, "RPBE": -1.75}, {"member": "Al₃Ti(110)", "rev-vdW-DF2": -2.5, "r²SCAN+rVV10": -2.75, "optB88-vdW": -2.52, "RPBE": -1.52}, {"member": "CoAl(110)", "rev-vdW-DF2": -2.23, "r²SCAN+rVV10": -2.42, "optB88-vdW": -2.31, "RPBE": -1.11}, {"member": "D0₂₃-ZrAl₃(110)", "rev-vdW-DF2": -2.66, "r²SCAN+rVV10": -2.92, "optB88-vdW": -2.69, "RPBE": -1.68}, {"member": "IrAl(110)", "rev-vdW-DF2": -2.62, "r²SCAN+rVV10": -2.9, "optB88-vdW": -2.73, "RPBE": -1.47}, {"member": "NiAl(100)", "rev-vdW-DF2": -3.08, "r²SCAN+rVV10": -3.38, "optB88-vdW": -3.18, "RPBE": -2.02}, {"member": "NiAl(110)", "rev-vdW-DF2": -2.29, "r²SCAN+rVV10": -2.6, "optB88-vdW": -2.37, "RPBE": -1.14}, {"member": "Ni₂Al₃(10-11)", "rev-vdW-DF2": -2.9, "r²SCAN+rVV10": -3.14, "optB88-vdW": -3.01, "RPBE": -1.94}, {"member": "RhAl(110)", "rev-vdW-DF2": -2.42, "r²SCAN+rVV10": -2.71, "optB88-vdW": -2.51, "RPBE": -1.25}, {"member": "RuAl(100)", "rev-vdW-DF2": -2.96, "r²SCAN+rVV10": -3.24, "optB88-vdW": -3.04, "RPBE": -1.94}, {"member": "RuAl(110)", "rev-vdW-DF2": -2.32, "r²SCAN+rVV10": -2.6, "optB88-vdW": -2.35, "RPBE": -1.09}, {"member": "γ-TiAl(110)", "rev-vdW-DF2": -2.52, "r²SCAN+rVV10": -2.81, "optB88-vdW": -2.56, "RPBE": -1.61}], "agreement": {"margin": 0.05, "all methods but RPBE": {"on_each_member's_sign": {"agree": 12, "disagree": 0}, "on_each_pair's_order": {"agree": 58, "disagree": 0, "too_close_to_tell": 8}}, "all methods": {"on_each_member's_sign": {"agree": 12, "disagree": 0}, "on_each_pair's_order": {"agree": 55, "disagree": 1, "too_close_to_tell": 10}}, "r²SCAN+rVV10 against rev-vdW-DF2": {"on_each_member's_sign": {"agree": 12, "disagree": 0}, "on_each_pair's_order": {"agree": 62, "disagree": 0, "too_close_to_tell": 4}, "mean_difference": -0.271, "mean_absolute_difference_as_percent_of_the_mean_size": 10.4, "mean_absolute_difference_in_changes_between_members_as_percent_of_their_mean_size": 10.6}, "optB88-vdW against rev-vdW-DF2": {"on_each_member's_sign": {"agree": 12, "disagree": 0}, "on_each_pair's_order": {"agree": 58, "disagree": 0, "too_close_to_tell": 8}, "mean_difference": -0.0658, "mean_absolute_difference_as_percent_of_the_mean_size": 2.5, "mean_absolute_difference_in_changes_between_members_as_percent_of_their_mean_size": 12.5}, "RPBE against rev-vdW-DF2": {"on_each_member's_sign": {"agree": 12, "disagree": 0}, "on_each_pair's_order": {"agree": 58, "disagree": 1, "too_close_to_tell": 7}, "mean_difference": 1.06, "mean_absolute_difference_as_percent_of_the_mean_size": 40.7, "mean_absolute_difference_in_changes_between_members_as_percent_of_their_mean_size": 36.2}}}]}